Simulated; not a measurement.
{"formula": "La3Si2", "space_group": "P4/mbm", "property": "relaxed structure and ground state", "method": {"name": "r²SCAN+D4", "program": "dft", "in_general": "The crystal is relaxed with density functional theory in a plane-wave PAW code, using r²SCAN+D4, with spin. That is r²SCAN, a meta-GGA functional, with the D4 correction for dispersion forces. DFT starts from a learned potential's guess (PET-MAD or PET-OMat) where that lies near the starting structure, and from the starting structure too where the guess goes far. A few collinear magnetic orders are tried wherever a moment survives, and the relaxation keeps the starting symmetry unless such an order lowers it. All this is at 0 K, for perfectly ordered crystals, without zero-point energy, spin–orbit coupling or a Hubbard U. D4 adds an attraction between pairs of atoms, whose strength goes by their elements, their numbers of neighbours and their estimated charges, and a term for triples. For many elements the pairs' strength can change abruptly with the number of neighbours, which put steps of up to 40 meV per atom in the energies of their measured crystals as we scaled the cells. Such steps turned up with Be, Na, Mg, K, Ca, Cr, Mn, Fe, Co, Ni, Rb, Sr, Tc, Ru, Pd, In, Sn, Cs, Ba, Eu, Re, Os, Tl and Pb, though seldom with some of them. Smaller ones, of up to about 7 meV per atom, also turned up with some of the other elements, most often Mo and W."}, "values": {"volume_Å3_per_atom": 28.0, "density_g_per_cm3": 5.61, "formation_energy_eV_per_atom": -0.711, "band_gap_eV": 0.0, "magnetic_order": "ferromagnetic", "net_spin_moment_μB_per_formula_unit": 0.72, "largest_atomic_spin_moment_μB": 0.12}, "structure": {"cell": {"a": 7.93, "c": 4.452}, "sites": [["La", "2a", 0, 0, 0], ["La", "4h", 0.1764, 0.6764, 0.5], ["Si", "4g", 0.3914, 0.8914, 0]], "relaxed_in": "r²SCAN+D4", "starting_structure": "a calculated one from the Materials Project", "before_relaxation": {"space_group": "P4/mbm", "cell": {"a": 7.956, "c": 4.459}, "sites": [["La", "2a", 0, 0, 0], ["La", "4h", 0.1759, 0.6759, 0.5], ["Si", "4g", 0.391, 0.891, 0]]}}, "notes_on_the_results": {"notes": ["Relaxed La₃Si₂: space group P4/mbm, 10 atoms in the primitive cell, 28.00 Å³ per atom, 5.61 g/cm³", "Neighbours: La1 has 4 Si at 3.22 Å and 8 La at 3.67 Å. La2 has 6 Si (4 at 3.22 and 2 at 3.28 Å) and 5 La (4 at 3.67 and 1 at 3.96 Å). Si has 1 Si at 2.44 Å and 8 La (6 at 3.22 and 2 at 3.28 Å).", "Formation energy: −0.711 eV per atom, from double hcp La (space group P6_3/mmc) and Si (space group Fd-3m).", "Magnetism: undecided, since the lowest states are too close to rank with confidence. One has no moments, and the results here are for another, which is ferromagnetic, with a net moment of 0.72 μB per formula unit (μ₀M = 0.060 T). The moments within atomic spheres, whose radii are about 0.4 of each atom's shortest bond and so grow with it, are La1 0.12, La2 0.09 μB. DFT often gives a metal weak moments that the real one lacks, so these may not be real.", "No state is clearly lower than this one, of those found from eight collinear starts. On the structure relaxed from parallel spins, rougher runs with fewer k-points give the states these energies in meV per La: parallel, 0; no moments, +2.9. With each relaxed and with the full k-points, the best other state lies 3.6 meV per La higher. One rougher run, whose opposed spins are slight within the atomic spheres, ended 1.2 meV per La above parallel spins, and isn't counted among the other states.", "Band gap (r²SCAN+D4): none, so it is a metal. The density of states at the Fermi level, averaged over about 0.1 eV, is 0.80 per eV per atom. Its spin polarisation is 32%, in favour of the majority spin."]}, "run_times": {"this_calculation": ["r²SCAN+D4 single point, 7 runs (10 atoms): from 9 s (128 k-points, light settings) to 34 s (32 k-points, spin-polarised) on 4 vCPUs, summing to 2.0 min.", "r²SCAN+D4 single point, 6 runs (spin-polarised): from 19 s (20 atoms, 64 k-points, light settings) to 39 s (10 atoms, 128 k-points, light settings) on 16 vCPUs, summing to 2.7 min.", "r²SCAN+D4 relaxation, 3 runs (10 atoms): from 15 s (350 k-points, 4 steps) to 17 s (160 k-points, spin-polarised, 5 steps) on 16 vCPUs, summing to 48 s.", "r²SCAN+D4 single point with band energies (10 atoms, 350 k-points, bands at 90 k-points, spin-polarised): 25 s on 16 vCPUs (AMD EPYC).", "Together these used 71 vCPU-minutes."]}}